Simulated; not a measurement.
{"film": "amorphous HfAl₂O₅", "guest": "In", "charge": "+1", "method": "Plane-wave PAW DFT in our DFT code, at Γ, in fixed periodic cells with one added atom of the guest. Many starts were proposed by a learned potential, and r²SCAN found every structure here, with a cutoff of 330 eV, coarse grids and a held total spin. Energies are single points at those structures, with a free spin and the program's search for lower electronic states, in r²SCAN, r²SCAN+rVV10 and PBEsol at 570 eV, and in HSE06 and DD-PBE0 at 510 eV. (The cutoffs are smooth, and the program's warnings quote their upper ends, 10% higher.) Another method may prefer another site, spin or path than r²SCAN's. DD-PBE0 is PBE0 with 1/ε∞ of exact exchange, here 0.3. A full shell with a wide gap was tested for a magnetic state only in r²SCAN. There is no spin–orbit coupling, and no thermal or zero-point term. A cell's highest filled and lowest empty Kohn–Sham levels are given where they lie at the guest, shifted for its images, which can put them outside the gap.", "cells": "The film is modelled by 6 periodic cells, with no surface, which were chosen from 8 for a low energy and a wide gap. First the learned potential PET-MAD-S 1.6 quenched them from the melt at a median rate of about 70 K/ps, with springs to keep hot anions from pairing. r²SCAN, in an earlier build of our DFT code, then aged each by keeping whichever of over 100 local disturbances lowered it, and r²SCAN+rVV10 relaxed it to zero stress. This record uses 2 of them.", "check_against_measurements": "This film and charge haven't been checked. In the method's main check, which it missed, singly charged ions' barriers in SiO₂ and As₂Se₃ were about a quarter too low. Six looser comparisons were from 56% too low to 31% too high, and four disputed or doubtful measurements were missed by factors of 2 to 9.", "known_errors": "Cells' barriers scatter by a median 21% of their mean. A missed chain leaves a barrier too high, and a missed site too low. Searched twice as hard from another seed, 11 barriers under 2.8 eV moved by a mean of 7% (37% at worst). Higher ones are usually too high: 11 moved by a mean of 12% (39% at worst), mostly downwards. The RPA, at r²SCAN's structures, differed from 113 full shells' barriers by a mean of 4%, and VASP's r²SCAN from 14 barriers by 1%. In cells four times as large, 9 barriers at charge +1 moved by a mean of 1.4%, and 3 other saddles weren't found again. Real films have rarer and deeper traps, and other defects, than a few small cells do.", "film_alone": {"atoms_in_a_cell": {"Al": 28, "Hf": 14, "O": 70}, "density_g_per_cm3": 5.83, "r²SCAN_permittivity_at_Γ_as_a_median_of_three_cells": {"static": 13.56, "optical": 3.38}, "gap_at_Γ_eV": {"r²SCAN": 4.77, "r²SCAN+rVV10": 4.72, "PBEsol": 4.12, "HSE06": 5.89, "DD-PBE0": 7.15}}, "definitions": "A cell's barrier is the highest top on the lowest chain of hops found that takes the guest from its lowest site to a site at least 10 Å away, and counts from the lowest site. The search, in r²SCAN, pulled the guest from the low sites in many directions, ran elastic bands between some of them, converged the saddles that mattered, and relaxed to both sides of each. The other methods were run only at the first site and r²SCAN's one or two highest tops, so they can miss their own highest. It's that atom's own barrier, with no field and no other defect. The charge is the whole cell's, and the barrier has no correction for its images. The film's strain energy is that of its atoms as they stand, with the guest taken away, over the untouched film. Its lasting change compares the last site with the first, each emptied and relaxed. Two of the film's atoms count as bonded up to 0.33 Å over their covalent radii's sum, unless both are Si, Ge, B or P and they share two or more N, O or C neighbours. A bond is listed as broken or made only if their distance also changes by over 0.5 Å, and a metal's contacts with metals, Si or Ge aren't listed.", "methods_spread_percent_of_r²SCAN's": 8, "methods_agree_on_the_cells'_order": true, "by_cell": {"cell 1": {"search": "7 paths that a learned potential proposed, 267 pulls and 12 bands met 107 sites and 41 converged saddles, in 11,256 force calls, of which the last 4,026 gained little or nothing.", "r²SCAN": {"lowest_site": {"film's_bonds_changed": {"broken": {"Al–O": 10, "Hf–O": 6}, "made": {"Al–O": 4, "Hf–O": 7}}, "neighbours_Å": "O 2.14, O 2.21, O 2.26, O 2.61, Hf 2.87, Al 2.91", "guest's_Bader_charge_e": 0.84, "cell's_moment_μB": 0, "highest_filled_level": {"over_the_film's_valence_edge_eV": 1.71, "share_on_the_guest": 0.34}, "film's_strain_energy_eV": 0.52}, "highest_top": {"distance_from_the_lowest_site_Å": 4.6, "film's_bonds_changed_since_then": {"broken": {"Al–O": 5, "Hf–O": 2}, "made": {"Al–O": 3, "Hf–O": 1}}, "neighbours_Å": "O 2.15, O 2.25, Hf 2.92", "guest's_Bader_charge_e": 0.88, "cell's_moment_μB": 0, "highest_filled_level": {"over_the_film's_valence_edge_eV": 1.94, "share_on_the_guest": 0.37}, "film's_strain_energy_eV": 2.71}, "hops": [{"top_eV": 1.54, "next_site_eV": 0.59, "neighbours_there_Å": "O 2.12, O 2.14, O 2.15, Hf 2.84", "guest_moves_Å": 2.6, "film's_largest_move_Å": 1.8, "lesser_sites_passed": 3}, {"top_eV": 1.89, "top_is": "the highest point of a pull or a band, as no saddle converged", "neighbours_at_the_top_Å": "O 2.06, O 2.09, O 2.23, Hf 2.97, Hf 3.01", "next_site_eV": 0.71, "neighbours_there_Å": "O 2.07, O 2.14, O 2.16, Hf 2.83, Hf 3.02", "guest_moves_Å": 1.4, "film's_largest_move_Å": 1.9}, {"neighbours_at_the_top_Å": "O 2.15, O 2.25, Hf 2.92", "next_site_eV": 0.21, "neighbours_there_Å": "O 2.44, O 2.45, O 2.53, O 2.58", "guest_moves_Å": 3.1, "film's_largest_move_Å": 1.2, "lesser_sites_passed": 3}, {"top_eV": 1.28, "neighbours_at_the_top_Å": "O 2.46, O 2.48, O 2.49, O 2.59", "next_site_eV": 0.63, "neighbours_there_Å": "O 2.32, O 2.40, O 2.44, O 2.61, Al 3.09", "guest_moves_Å": 0.4, "film's_largest_move_Å": 1.8}, {"top_eV": 1.28, "next_site_eV": 0.82, "neighbours_there_Å": "O 2.26, O 2.33, O 2.63, Al 2.99", "guest_moves_Å": 0.2, "film's_largest_move_Å": 1.2, "lesser_sites_passed": 1}, {"top_eV": 2.36, "next_site_eV": 1.53, "neighbours_there_Å": "O 2.25, O 2.31, O 2.48, O 2.66, Hf 2.90, Hf 3.12", "guest_moves_Å": 5.7, "film's_largest_move_Å": 1.5, "lesser_sites_passed": 3}], "film's_bonds_changed_at_the_end": {"broken": {"Al–O": 4, "Hf–O": 7}, "made": {"Al–O": 11, "Hf–O": 8}}, "lasting_change_in_the_film_eV": 0.92}}}, "doubts": ["Some of these results are doubtful; see the notes after them."], "notes_on_the_results": {"doubts": ["In cell 1 the guest leaves the film damaged, so a lower way probably exists, which may be a collective one.", "In cell 2 the guest leaves the film damaged, so a lower way probably exists, which may be a collective one.", "In the single step over the highest top in cell 2, one of the film's atoms moves 1.9 Å, and the guest only 0.2 Å. That may be what frees the guest, or a lower chain may avoid it."]}, "run_times": ["further relaxations at one charge, in r²SCAN at the searches' cutoff, in our DFT code, 2 runs (113 atoms): 60 to 74 s each on one H100.", "a stretch of the search for hops, in r²SCAN at the searches' cutoff, in our DFT code, 7 runs (113 atoms): 308 to 2,081 s each on one H100.", "searches for saddles and their ends with a learned potential, and not DFT, 6 runs (113 atoms): 535 to 637 s each on one shared H100.", "saddles from proposed paths, in r²SCAN at the searches' cutoff, in our DFT code, 3 runs (113 atoms): 155 to 296 s each on one H100.", "bands that could complete a lower chain, in r²SCAN at the searches' cutoff, in our DFT code, 2 runs (113 atoms): 25 to 56 s each on one H100.", "single points in r²SCAN, with the search for lower states, in our DFT code, 9 runs (112 to 113 atoms): 151 to 731 s each on 8 vCPUs (AMD EPYC 9755).", "single points in r²SCAN, then r²SCAN+rVV10, then PBEsol, with the search for lower states, in our DFT code, 5 runs (113 atoms): 116 to 222 s each on 8 vCPUs (AMD EPYC 9755).", "single points in HSE06, then DD-PBE0, with the search for lower states, in our DFT code, 5 runs (113 atoms): 17 to 28 s each on one H100.", "relaxations of the film with the guest taken out, in r²SCAN at the searches' cutoff, in our DFT code, 3 runs (112 atoms): 286 to 508 s each on 4 vCPUs (AMD EPYC 9755)."]}